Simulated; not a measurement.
{"series": "on α-cristobalite SiO₂(101) with 4.9 single silanols per nm²: SiL₄ binds at O–H and loses L as HL, helped by one NH₃ from the gas, which passes the proton on", "what_changes": "the ligand L", "about": "These values are gathered from the members' own records, and the series may have further members that aren't given here. A pair of members is compared in the methods that have both. The methods disagree on it if two put it in opposite orders, each by more than any stated margin, and it's otherwise too close to tell if one is within that margin. Signs are counted likewise. A percentage is null where the mean size is within the margin. Agreement between methods doesn't show that they're right.", "quantities": [{"quantity": "the barrier from the lowest earlier minimum on the surface to the saddle, in eV", "methods_and_checks": ["Plane-wave PAW DFT on slabs in VASP 6.6.1, with no zero-point terms. A learned potential proposed the structures, r²SCAN+rVV10 converged them, and any other method is a single point on those. This sort of step missed our check against measurements. Against 4 measured apparent activation energies, of silanes with silica's OH and of water with Al–CH₃, with zero-point terms added, r²SCAN+rVV10 was off by 0.27 eV on average (31% of their mean size), and too low in 2. On the same structures the error was 0.26 eV (30%) in HSE06-D3(BJ), 0.28 eV (33%) in rev-vdW-DF2, 0.48 eV (56%) in RPBE. Of 5 differences over 0.3 eV between those cases, r²SCAN+rVV10 had the right sign in 3, and was off by 0.45 eV (55%) on average. One reference was measured in supercritical CO₂, and one is our slope through two measured rates. No barrier of a metal precursor, or on a nitride, was checked. As a rough test of energies, one molecule's ligand exchanges in r²SCAN+rVV10 released this share of a whole cycle's measured heat, which includes the film's condensation: 72% for Al₂O₃. These checks, and any counts of repeated searches, are from calculations in our DFT code, another code. On our DFT code's structures for 81 cases, VASP's barriers and energies differed from that code's by a mean 0.016 eV in r²SCAN+rVV10 (1.4% of their mean size), by 0.009 eV or less in HSE06-D3(BJ) and RPBE (under 1%), and by 0.031 eV in rev-vdW-DF2 (3%). In the 38 quickest of 64 cases that were repeated whole, r²SCAN+rVV10's values differed by a median 0.013 eV (1%). But three of those searches ended with another path or site, and had values up to fourfold, or 1.5 eV, apart. RPBE has no dispersion term, so can put a state that dispersion binds, as it does a large adsorbed molecule, far too high. The methods' agreement is therefore also counted without it. A value “on a cluster” is a hybrid's on the slab, corrected to the named method on a cluster that is cut from it, and so isn't independent of that hybrid's."], "members": [{"member": "NCO", "note": "Its own record lists a doubt. Its barrier is out of a deeper well, in which a bond has already changed.", "r²SCAN+rVV10": 0.55, "HSE06-D3(BJ)": 0.55, "rev-vdW-DF2": 0.57, "RPBE": 0.84, "ωB97M-V on a cluster": 0.58}, {"member": "OEt", "note": "Its own record lists a doubt. Its saddle is very loose, or another motion's.", "r²SCAN+rVV10": 0.61, "HSE06-D3(BJ)": 0.74, "rev-vdW-DF2": 0.59, "RPBE": 1.04}, {"member": "OMe", "note": "Its own record lists a doubt.", "r²SCAN+rVV10": 0.61, "HSE06-D3(BJ)": 0.76, "rev-vdW-DF2": 0.62, "RPBE": 0.87, "ωB97M-V on a cluster": 0.7}], "agreement": {"margin": 0.03, "all methods but RPBE and ωB97M-V on a cluster": {"on_each_member's_sign": {"agree": 3, "disagree": 0}, "on_each_pair's_order": {"agree": 1, "disagree": 0, "too_close_to_tell": 2}}, "all methods": {"on_each_member's_sign": {"agree": 3, "disagree": 0}, "on_each_pair's_order": {"agree": 0, "disagree": 0, "too_close_to_tell": 3}}, "HSE06-D3(BJ) against r²SCAN+rVV10": {"on_each_member's_sign": {"agree": 3, "disagree": 0}, "on_each_pair's_order": {"agree": 2, "disagree": 0, "too_close_to_tell": 1}, "mean_difference": 0.0933, "mean_absolute_difference_as_percent_of_the_mean_size": 15.8, "mean_absolute_difference_in_changes_between_members_as_percent_of_their_mean_size": 250.0}, "rev-vdW-DF2 against r²SCAN+rVV10": {"on_each_member's_sign": {"agree": 3, "disagree": 0}, "on_each_pair's_order": {"agree": 1, "disagree": 0, "too_close_to_tell": 2}, "mean_difference": 0.00333, "mean_absolute_difference_as_percent_of_the_mean_size": 2.8, "mean_absolute_difference_in_changes_between_members_as_percent_of_their_mean_size": 66.7}, "RPBE against r²SCAN+rVV10": {"on_each_member's_sign": {"agree": 3, "disagree": 0}, "on_each_pair's_order": {"agree": 1, "disagree": 0, "too_close_to_tell": 2}, "mean_difference": 0.327, "mean_absolute_difference_as_percent_of_the_mean_size": 55.4, "mean_absolute_difference_in_changes_between_members_as_percent_of_their_mean_size": 283.3}, "ωB97M-V on a cluster against r²SCAN+rVV10": {"on_each_member's_sign": {"agree": 2, "disagree": 0}, "on_each_pair's_order": {"agree": 1, "disagree": 0}, "mean_difference": 0.06, "mean_absolute_difference_as_percent_of_the_mean_size": 10.3, "mean_absolute_difference_in_changes_between_members_as_percent_of_their_mean_size": 100.0}}}, {"quantity": "the largest rise on the whole way from the reactants to the products, any desorption included, in eV", "methods_and_checks": ["Plane-wave PAW DFT on slabs in VASP 6.6.1, with no zero-point terms. A learned potential proposed the structures, r²SCAN+rVV10 converged them, and any other method is a single point on those. This sort of step missed our check against measurements. Against 4 measured apparent activation energies, of silanes with silica's OH and of water with Al–CH₃, with zero-point terms added, r²SCAN+rVV10 was off by 0.27 eV on average (31% of their mean size), and too low in 2. On the same structures the error was 0.26 eV (30%) in HSE06-D3(BJ), 0.28 eV (33%) in rev-vdW-DF2, 0.48 eV (56%) in RPBE. Of 5 differences over 0.3 eV between those cases, r²SCAN+rVV10 had the right sign in 3, and was off by 0.45 eV (55%) on average. One reference was measured in supercritical CO₂, and one is our slope through two measured rates. No barrier of a metal precursor, or on a nitride, was checked. As a rough test of energies, one molecule's ligand exchanges in r²SCAN+rVV10 released this share of a whole cycle's measured heat, which includes the film's condensation: 72% for Al₂O₃. These checks, and any counts of repeated searches, are from calculations in our DFT code, another code. On our DFT code's structures for 81 cases, VASP's barriers and energies differed from that code's by a mean 0.016 eV in r²SCAN+rVV10 (1.4% of their mean size), by 0.009 eV or less in HSE06-D3(BJ) and RPBE (under 1%), and by 0.031 eV in rev-vdW-DF2 (3%). In the 38 quickest of 64 cases that were repeated whole, r²SCAN+rVV10's values differed by a median 0.013 eV (1%). But three of those searches ended with another path or site, and had values up to fourfold, or 1.5 eV, apart. RPBE has no dispersion term, so can put a state that dispersion binds, as it does a large adsorbed molecule, far too high. The methods' agreement is therefore also counted without it. A value “on a cluster” is a hybrid's on the slab, corrected to the named method on a cluster that is cut from it, and so isn't independent of that hybrid's."], "members": [{"member": "NCO", "note": "Its own record lists a doubt. Its barrier is out of a deeper well, in which a bond has already changed.", "r²SCAN+rVV10": 1.22, "HSE06-D3(BJ)": 1.13, "rev-vdW-DF2": 1.11, "RPBE": 0.84, "ωB97M-V on a cluster": 1.1}, {"member": "OEt", "note": "Its own record lists a doubt.", "r²SCAN+rVV10": 1.2, "HSE06-D3(BJ)": 1.09, "rev-vdW-DF2": 1.07, "RPBE": 1.04, "ωB97M-V on a cluster": 1.08}, {"member": "OMe", "note": "Its own record lists a doubt.", "r²SCAN+rVV10": 1.18, "HSE06-D3(BJ)": 1.09, "rev-vdW-DF2": 1.14, "RPBE": 0.87, "ωB97M-V on a cluster": 1.07}], "agreement": {"margin": 0.03, "all methods but RPBE and ωB97M-V on a cluster": {"on_each_member's_sign": {"agree": 3, "disagree": 0}, "on_each_pair's_order": {"agree": 0, "disagree": 0, "too_close_to_tell": 3}}, "all methods": {"on_each_member's_sign": {"agree": 3, "disagree": 0}, "on_each_pair's_order": {"agree": 0, "disagree": 2, "too_close_to_tell": 1}}, "HSE06-D3(BJ) against r²SCAN+rVV10": {"on_each_member's_sign": {"agree": 3, "disagree": 0}, "on_each_pair's_order": {"agree": 1, "disagree": 0, "too_close_to_tell": 2}, "mean_difference": -0.0967, "mean_absolute_difference_as_percent_of_the_mean_size": 8.1, "mean_absolute_difference_in_changes_between_members_as_percent_of_their_mean_size": null}, "rev-vdW-DF2 against r²SCAN+rVV10": {"on_each_member's_sign": {"agree": 3, "disagree": 0}, "on_each_pair's_order": {"agree": 0, "disagree": 0, "too_close_to_tell": 3}, "mean_difference": -0.0933, "mean_absolute_difference_as_percent_of_the_mean_size": 7.8, "mean_absolute_difference_in_changes_between_members_as_percent_of_their_mean_size": null}, "RPBE against r²SCAN+rVV10": {"on_each_member's_sign": {"agree": 3, "disagree": 0}, "on_each_pair's_order": {"agree": 0, "disagree": 0, "too_close_to_tell": 3}, "mean_difference": -0.283, "mean_absolute_difference_as_percent_of_the_mean_size": 23.6, "mean_absolute_difference_in_changes_between_members_as_percent_of_their_mean_size": null}, "ωB97M-V on a cluster against r²SCAN+rVV10": {"on_each_member's_sign": {"agree": 3, "disagree": 0}, "on_each_pair's_order": {"agree": 0, "disagree": 0, "too_close_to_tell": 3}, "mean_difference": -0.117, "mean_absolute_difference_as_percent_of_the_mean_size": 9.7, "mean_absolute_difference_in_changes_between_members_as_percent_of_their_mean_size": null}}}, {"quantity": "the saddle's energy from the gas, in eV", "methods_and_checks": ["Plane-wave PAW DFT on slabs in VASP 6.6.1, with no zero-point terms. A learned potential proposed the structures, r²SCAN+rVV10 converged them, and any other method is a single point on those. This sort of step missed our check against measurements. Against 4 measured apparent activation energies, of silanes with silica's OH and of water with Al–CH₃, with zero-point terms added, r²SCAN+rVV10 was off by 0.27 eV on average (31% of their mean size), and too low in 2. On the same structures the error was 0.26 eV (30%) in HSE06-D3(BJ), 0.28 eV (33%) in rev-vdW-DF2, 0.48 eV (56%) in RPBE. Of 5 differences over 0.3 eV between those cases, r²SCAN+rVV10 had the right sign in 3, and was off by 0.45 eV (55%) on average. One reference was measured in supercritical CO₂, and one is our slope through two measured rates. No barrier of a metal precursor, or on a nitride, was checked. As a rough test of energies, one molecule's ligand exchanges in r²SCAN+rVV10 released this share of a whole cycle's measured heat, which includes the film's condensation: 72% for Al₂O₃. These checks, and any counts of repeated searches, are from calculations in our DFT code, another code. On our DFT code's structures for 81 cases, VASP's barriers and energies differed from that code's by a mean 0.016 eV in r²SCAN+rVV10 (1.4% of their mean size), by 0.009 eV or less in HSE06-D3(BJ) and RPBE (under 1%), and by 0.031 eV in rev-vdW-DF2 (3%). In the 38 quickest of 64 cases that were repeated whole, r²SCAN+rVV10's values differed by a median 0.013 eV (1%). But three of those searches ended with another path or site, and had values up to fourfold, or 1.5 eV, apart. RPBE has no dispersion term, so can put a state that dispersion binds, as it does a large adsorbed molecule, far too high. The methods' agreement is therefore also counted without it. A value “on a cluster” is a hybrid's on the slab, corrected to the named method on a cluster that is cut from it, and so isn't independent of that hybrid's."], "members": [{"member": "NCO", "note": "Its own record lists a doubt. Its barrier is out of a deeper well, in which a bond has already changed.", "r²SCAN+rVV10": -1.26, "HSE06-D3(BJ)": -1.19, "rev-vdW-DF2": -1.08, "RPBE": 0.63, "ωB97M-V on a cluster": -1.14}, {"member": "OEt", "note": "Its own record lists a doubt. Its saddle is very loose, or another motion's.", "r²SCAN+rVV10": -1.32, "HSE06-D3(BJ)": -1.22, "rev-vdW-DF2": -1.23, "RPBE": 0.84, "ωB97M-V on a cluster": -1.15}, {"member": "OMe", "note": "Its own record lists a doubt.", "r²SCAN+rVV10": -1.16, "HSE06-D3(BJ)": -1.03, "rev-vdW-DF2": -1.03, "RPBE": 0.61, "ωB97M-V on a cluster": -1.02}], "agreement": {"margin": 0.03, "all methods but RPBE and ωB97M-V on a cluster": {"on_each_member's_sign": {"agree": 3, "disagree": 0}, "on_each_pair's_order": {"agree": 2, "disagree": 0, "too_close_to_tell": 1}}, "all methods": {"on_each_member's_sign": {"agree": 0, "disagree": 3}, "on_each_pair's_order": {"agree": 0, "disagree": 2, "too_close_to_tell": 1}}, "HSE06-D3(BJ) against r²SCAN+rVV10": {"on_each_member's_sign": {"agree": 3, "disagree": 0}, "on_each_pair's_order": {"agree": 2, "disagree": 0, "too_close_to_tell": 1}, "mean_difference": 0.1, "mean_absolute_difference_as_percent_of_the_mean_size": 8.0, "mean_absolute_difference_in_changes_between_members_as_percent_of_their_mean_size": 37.5}, "rev-vdW-DF2 against r²SCAN+rVV10": {"on_each_member's_sign": {"agree": 3, "disagree": 0}, "on_each_pair's_order": {"agree": 3, "disagree": 0}, "mean_difference": 0.133, "mean_absolute_difference_as_percent_of_the_mean_size": 10.7, "mean_absolute_difference_in_changes_between_members_as_percent_of_their_mean_size": 56.2}, "RPBE against r²SCAN+rVV10": {"on_each_member's_sign": {"agree": 0, "disagree": 3}, "on_each_pair's_order": {"agree": 0, "disagree": 2, "too_close_to_tell": 1}, "mean_difference": 1.94, "mean_absolute_difference_as_percent_of_the_mean_size": 155.6, "mean_absolute_difference_in_changes_between_members_as_percent_of_their_mean_size": 243.7}, "ωB97M-V on a cluster against r²SCAN+rVV10": {"on_each_member's_sign": {"agree": 3, "disagree": 0}, "on_each_pair's_order": {"agree": 2, "disagree": 0, "too_close_to_tell": 1}, "mean_difference": 0.143, "mean_absolute_difference_as_percent_of_the_mean_size": 11.5, "mean_absolute_difference_in_changes_between_members_as_percent_of_their_mean_size": 31.2}}}, {"quantity": "the adsorption energy, in eV", "methods_and_checks": ["Plane-wave PAW DFT on slabs in VASP 6.6.1, with no zero-point terms. A learned potential proposed the structures, r²SCAN+rVV10 converged them, and any other method is a single point on those. This sort of step missed our check against measurements. Against 4 measured apparent activation energies, of silanes with silica's OH and of water with Al–CH₃, with zero-point terms added, r²SCAN+rVV10 was off by 0.27 eV on average (31% of their mean size), and too low in 2. On the same structures the error was 0.26 eV (30%) in HSE06-D3(BJ), 0.28 eV (33%) in rev-vdW-DF2, 0.48 eV (56%) in RPBE. Of 5 differences over 0.3 eV between those cases, r²SCAN+rVV10 had the right sign in 3, and was off by 0.45 eV (55%) on average. One reference was measured in supercritical CO₂, and one is our slope through two measured rates. No barrier of a metal precursor, or on a nitride, was checked. As a rough test of energies, one molecule's ligand exchanges in r²SCAN+rVV10 released this share of a whole cycle's measured heat, which includes the film's condensation: 72% for Al₂O₃. These checks, and any counts of repeated searches, are from calculations in our DFT code, another code. On our DFT code's structures for 81 cases, VASP's barriers and energies differed from that code's by a mean 0.016 eV in r²SCAN+rVV10 (1.4% of their mean size), by 0.009 eV or less in HSE06-D3(BJ) and RPBE (under 1%), and by 0.031 eV in rev-vdW-DF2 (3%). In the 38 quickest of 64 cases that were repeated whole, r²SCAN+rVV10's values differed by a median 0.013 eV (1%). But three of those searches ended with another path or site, and had values up to fourfold, or 1.5 eV, apart. RPBE has no dispersion term, so can put a state that dispersion binds, as it does a large adsorbed molecule, far too high. The methods' agreement is therefore also counted without it. A value “on a cluster” is a hybrid's on the slab, corrected to the named method on a cluster that is cut from it, and so isn't independent of that hybrid's."], "members": [{"member": "NCO", "note": "Its own record lists a doubt. Its barrier is out of a deeper well, in which a bond has already changed.", "r²SCAN+rVV10": -1.58, "HSE06-D3(BJ)": -1.63, "rev-vdW-DF2": -1.41, "RPBE": -0.21, "ωB97M-V on a cluster": -1.61}, {"member": "OEt", "note": "Its own record lists a doubt.", "r²SCAN+rVV10": -1.93, "HSE06-D3(BJ)": -1.95, "rev-vdW-DF2": -1.82, "RPBE": -0.2}, {"member": "OMe", "note": "Its own record lists a doubt.", "r²SCAN+rVV10": -1.78, "HSE06-D3(BJ)": -1.78, "rev-vdW-DF2": -1.66, "RPBE": -0.26, "ωB97M-V on a cluster": -1.72}], "agreement": {"margin": 0.03, "all methods but RPBE and ωB97M-V on a cluster": {"on_each_member's_sign": {"agree": 3, "disagree": 0}, "on_each_pair's_order": {"agree": 3, "disagree": 0}}, "all methods": {"on_each_member's_sign": {"agree": 3, "disagree": 0}, "on_each_pair's_order": {"agree": 1, "disagree": 1, "too_close_to_tell": 1}}, "HSE06-D3(BJ) against r²SCAN+rVV10": {"on_each_member's_sign": {"agree": 3, "disagree": 0}, "on_each_pair's_order": {"agree": 3, "disagree": 0}, "mean_difference": -0.0233, "mean_absolute_difference_as_percent_of_the_mean_size": 1.3, "mean_absolute_difference_in_changes_between_members_as_percent_of_their_mean_size": 14.3}, "rev-vdW-DF2 against r²SCAN+rVV10": {"on_each_member's_sign": {"agree": 3, "disagree": 0}, "on_each_pair's_order": {"agree": 3, "disagree": 0}, "mean_difference": 0.133, "mean_absolute_difference_as_percent_of_the_mean_size": 7.6, "mean_absolute_difference_in_changes_between_members_as_percent_of_their_mean_size": 17.1}, "RPBE against r²SCAN+rVV10": {"on_each_member's_sign": {"agree": 3, "disagree": 0}, "on_each_pair's_order": {"agree": 1, "disagree": 1, "too_close_to_tell": 1}, "mean_difference": 1.54, "mean_absolute_difference_as_percent_of_the_mean_size": 87.3, "mean_absolute_difference_in_changes_between_members_as_percent_of_their_mean_size": 102.9}, "ωB97M-V on a cluster against r²SCAN+rVV10": {"on_each_member's_sign": {"agree": 2, "disagree": 0}, "on_each_pair's_order": {"agree": 1, "disagree": 0}, "mean_difference": 0.015, "mean_absolute_difference_as_percent_of_the_mean_size": 2.7, "mean_absolute_difference_in_changes_between_members_as_percent_of_their_mean_size": 45.0}}}, {"quantity": "the reaction energy, in eV", "methods_and_checks": ["Plane-wave PAW DFT on slabs in VASP 6.6.1, with no zero-point terms. A learned potential proposed the structures, r²SCAN+rVV10 converged them, and any other method is a single point on those. This sort of step missed our check against measurements. Against 4 measured apparent activation energies, of silanes with silica's OH and of water with Al–CH₃, with zero-point terms added, r²SCAN+rVV10 was off by 0.27 eV on average (31% of their mean size), and too low in 2. On the same structures the error was 0.26 eV (30%) in HSE06-D3(BJ), 0.28 eV (33%) in rev-vdW-DF2, 0.48 eV (56%) in RPBE. Of 5 differences over 0.3 eV between those cases, r²SCAN+rVV10 had the right sign in 3, and was off by 0.45 eV (55%) on average. One reference was measured in supercritical CO₂, and one is our slope through two measured rates. No barrier of a metal precursor, or on a nitride, was checked. As a rough test of energies, one molecule's ligand exchanges in r²SCAN+rVV10 released this share of a whole cycle's measured heat, which includes the film's condensation: 72% for Al₂O₃. These checks, and any counts of repeated searches, are from calculations in our DFT code, another code. On our DFT code's structures for 81 cases, VASP's barriers and energies differed from that code's by a mean 0.016 eV in r²SCAN+rVV10 (1.4% of their mean size), by 0.009 eV or less in HSE06-D3(BJ) and RPBE (under 1%), and by 0.031 eV in rev-vdW-DF2 (3%). In the 38 quickest of 64 cases that were repeated whole, r²SCAN+rVV10's values differed by a median 0.013 eV (1%). But three of those searches ended with another path or site, and had values up to fourfold, or 1.5 eV, apart. RPBE has no dispersion term, so can put a state that dispersion binds, as it does a large adsorbed molecule, far too high. The methods' agreement is therefore also counted without it. A value “on a cluster” is a hybrid's on the slab, corrected to the named method on a cluster that is cut from it, and so isn't independent of that hybrid's."], "members": [{"member": "NCO", "note": "Its own record lists a doubt. Its barrier is out of a deeper well, in which a bond has already changed.", "r²SCAN+rVV10": -0.89, "HSE06-D3(BJ)": -0.95, "rev-vdW-DF2": -0.76, "RPBE": -0.13}, {"member": "OEt", "note": "Its own record lists a doubt. In RPBE another of its products lies lower.", "r²SCAN+rVV10": -1.08, "HSE06-D3(BJ)": -1.19, "rev-vdW-DF2": -1.0, "RPBE": -0.16}, {"member": "OMe", "note": "Its own record lists a doubt.", "r²SCAN+rVV10": -0.87, "HSE06-D3(BJ)": -0.98, "rev-vdW-DF2": -0.8, "RPBE": -0.22}], "agreement": {"margin": 0.03, "all methods but RPBE": {"on_each_member's_sign": {"agree": 3, "disagree": 0}, "on_each_pair's_order": {"agree": 2, "disagree": 0, "too_close_to_tell": 1}}, "all methods": {"on_each_member's_sign": {"agree": 3, "disagree": 0}, "on_each_pair's_order": {"agree": 0, "disagree": 1, "too_close_to_tell": 2}}, "HSE06-D3(BJ) against r²SCAN+rVV10": {"on_each_member's_sign": {"agree": 3, "disagree": 0}, "on_each_pair's_order": {"agree": 2, "disagree": 0, "too_close_to_tell": 1}, "mean_difference": -0.0933, "mean_absolute_difference_as_percent_of_the_mean_size": 9.9, "mean_absolute_difference_in_changes_between_members_as_percent_of_their_mean_size": 23.8}, "rev-vdW-DF2 against r²SCAN+rVV10": {"on_each_member's_sign": {"agree": 3, "disagree": 0}, "on_each_pair's_order": {"agree": 2, "disagree": 0, "too_close_to_tell": 1}, "mean_difference": 0.0933, "mean_absolute_difference_as_percent_of_the_mean_size": 9.9, "mean_absolute_difference_in_changes_between_members_as_percent_of_their_mean_size": 28.6}, "RPBE against r²SCAN+rVV10": {"on_each_member's_sign": {"agree": 3, "disagree": 0}, "on_each_pair's_order": {"agree": 0, "disagree": 1, "too_close_to_tell": 2}, "mean_difference": 0.777, "mean_absolute_difference_as_percent_of_the_mean_size": 82.0, "mean_absolute_difference_in_changes_between_members_as_percent_of_their_mean_size": 128.6}}}]}